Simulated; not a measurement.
{"formula": "BaBi2Ta2O9", "space_group": "I4/mmm", "property": "quasiparticle band gap", "method": {"name": "G₀W₀ from r²SCAN, without phonons or spin–orbit coupling, but for the values that name the coupling", "program": "dft", "known_error": "In our tests on 47 oxides of early transition metals, G₀W₀ from r²SCAN was nearly always too wide: by 0.3 eV on average against ten band gaps, and by 1.2 against 37 edges of absorption. With Ti, V or Cr that is probably partly because our basis is incomplete."}, "notes": ["For the gap with spin–orbit coupling, each band edge is moved as the coupling moves it in r²SCAN.", "Excitons absorb light below this gap: by some tens of meV in a covalent semiconductor, by up to several tenths of an eV in an oxide, and by 1 to 4 eV where molecular ions or separate groups, such as NO₂⁻ or VO₄³⁻, hold them.", "The DFT code gives the quasiparticle levels, and our own scripts extrapolate them in plane waves and k-points and interpolate them onto a denser mesh of k-points.", "Coordinates of k are in the reciprocal axes of the conventional cell.", "The remaining notes are on the crystal's structure and ground state.", "A real form can lie above another if it is made at high pressure or temperature. DFT can also misrank two forms, as r²SCAN puts rutile above anatase, and hcp Co above bcc."], "structure": {"cell": {"a": 3.936, "c": 24.772}, "sites": [["Ba", "2a", 0, 0, 0], ["Bi", "4e", 0, 0, 0.2013], ["Ta", "4e", 0, 0, 0.411], ["O", "2b", 0, 0, 0.5], ["O", "4d", 0, 0.5, 0.25], ["O", "4e", 0, 0, 0.3357], ["O", "8g", 0, 0.5, 0.0816]], "relaxed_in": "r²SCAN", "starting_structure": "a calculated one from the Materials Project"}, "values": {"band_gap_eV": 3.61, "gap_type": "indirect", "valence_top_at": "zone-boundary point k = (0.5, 0.5, 0)", "conduction_bottom_at": "zone-boundary point k = (0, 0, 1)", "least_direct_gap_eV": 3.98, "least_direct_gap_at": "zone-boundary point k = (0, 0, 1)", "numerical_error_eV": 0.11, "quasiparticle_weight_at_valence_top": 0.75, "quasiparticle_weight_at_conduction_bottom": 0.82, "gap_between_the_same_states_in_r²SCAN_eV": 2.62, "gap_between_the_same_states_with_bare_exchange_eV": 11.2, "band_gap_with_spin_orbit_eV": 3.15, "least_direct_gap_with_spin_orbit_eV": 3.46}, "ground_state": {"method": "r²SCAN", "program": "dft", "energy_above_hull_meV_per_atom": 17, "band_gap_eV": 2.62, "band_gap_with_spin_orbit_eV": 2.16, "magnetic_order": "none"}, "notes_on_the_results": {"notes": ["On 49 k-points, with the screening and the empty bands cut off at 100 eV, G₀W₀'s gap is an unconverged 3.21 eV. Extrapolating the mesh, from 25 and 49 points, changes that by 0.00 eV. Extrapolating the basis, by runs with harder PAW files and cutoffs of up to 260 eV on a coarser mesh, and by a remainder that is fitted to higher cutoffs in small cells, changes it by +0.39 eV. An edge lies between the mesh's points, where the correction is interpolated. The numerical error is about ±0.11 eV, mostly from the basis.", "The remaining notes are on the crystal's structure and ground state.", "The crystal lies 17 meV per atom above another structure of this formula, one built by analogy with a form of BaBi₂Nb₂O₉, in space group Cmc2_1."]}, "run_times": {"this_property": ["G₀W₀@r²SCAN quasiparticle energies with their ground state, 3 runs (14 atoms): from 20 s (25 k-points, 496 bands, 100 eV screening cutoff) to 40 s (16 k-points, 551 bands, 105 eV screening cutoff) on 4 vCPUs (AMD EPYC), summing to 80 s.", "G₀W₀@r²SCAN quasiparticle energies with their ground state, 2 runs (14 atoms): 25 s (49 k-points, 496 bands, 100 eV screening cutoff) and 38 s (16 k-points, 1,005 bands, 165 eV screening cutoff) on 16 vCPUs (AMD EPYC).", "G₀W₀@r²SCAN quasiparticle energies with their ground state (14 atoms, 16 k-points, 1,909 bands, 260 eV screening cutoff): 2.0 min on 60 vCPUs (AMD EPYC).", "r²SCAN single point with band energies, 2 runs (14 atoms, 49 k-points): 8 s (bands at 15 k-points) and 10 s (bands at 1 k-point) on 4 vCPUs (AMD EPYC).", "r²SCAN+SOC single point with band energies (14 atoms, 49 k-points, with a search for the band edges over many further k-points): 71 s on 4 vCPUs (Intel Xeon Platinum 8488C).", "Together these used 2.5 vCPU-hours."]}}